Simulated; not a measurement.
{"formula": "MgSc6Se8", "space_group": "Fm-3m", "property": "band gap", "method": {"name": "HSE06, without phonons or spin–orbit coupling", "program": "dft", "known_error": "In our tests HSE06 closed several narrow gaps, of up to 0.3 eV, and an optical one of 0.75 eV. A zero can also be false where the real crystal has a lower symmetry."}, "notes": ["The calculation keeps the crystal's symmetry, so it could miss a gap that needs orbitals or charges to order, or atoms to pair."], "structure": {"cell": {"a": 10.884}, "sites": [["Mg", "4a", 0, 0, 0], ["Sc", "24d", 0, 0.25, 0.25], ["Se", "8c", 0.25, 0.25, 0.25], ["Se", "24e", 0.2494, 0, 0]], "relaxed_in": "r²SCAN", "starting_structure": "a calculated one from the Alexandria database"}, "values": {"band_gap_eV": 0.0}, "ground_state": {"method": "r²SCAN", "program": "dft", "energy_above_hull_meV_per_atom": 26, "band_gap_eV": 0.0, "magnetic_order": "none"}, "run_times": {"this_property": ["HSE06 single point with band energies (15 atoms, 4×4×4 k-mesh, bands at 3 k-points): 41 s on 16 vCPUs (AMD EPYC)."]}}